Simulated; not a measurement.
{"property": "core-level binding energies and their shifts (XPS)", "surface": "hydroxylated anatase TiO₂(001), with 4.7 terminal OH per nm²", "species": "MoF6 (molybdenum hexafluoride), adsorbed whole. Its Mo is bonded to 1 O of the surface; 2 of its F are each bonded to 1 Ti of the surface. It accepts 1 hydrogen bond. Within the slab 1 Ti–O bond formed.", "series": ["Core levels after adsorption of compounds of Mo on hydroxylated anatase TiO₂(001), with 4.7 terminal OH per nm², changing the ligands", "Core levels after adsorption of MoF6 on hydroxylated crystalline oxides, changing the oxide"], "slab": "The slab was cut from the bulk crystal, with 4 trilayers, of which the lowest 2 are held. Split water has opened every third row of its Ti–O–Ti bridges, at places that were sought with the learned potential PET-MAD and ranked in r²SCAN+rVV10. Its back has the same ending, which is held too. Here its cell has 12 H, 78 O, 36 Ti, Mo and 6 F in all, on 1.28 nm², which makes 0.78 of the added species per nm². The spacing of the opened rows is this cell's, and the slab leaves out the real clean face's reconstruction. One OH in six gives no hydrogen bond.", "definition": "A binding energy is the energy that takes one electron out of that atom's core shell, with the other electrons relaxed and the nuclei held, as in the main line of an X-ray photoelectron spectrum (XPS). It counts from the clean face's vacuum level, with the substrate's own lines held where they are on the clean face, as spectra are aligned in practice. A measured spectrum counts from the sample's Fermi level, and so lies several eV lower, so it's the distances between the lines here, the substrate's included, that compare with one. A shift is this line less the other, so that a positive one is a higher binding energy. Its initial-state part is the change in the depth of the shell's Kohn–Sham level without a hole, and its final-state part is the rest, which is negative where the hole is better screened. Satellites, multiplets and vibrations are left out.", "method": "Plane-wave PAW DFT in VASP 6.6.1, in r²SCAN, HSE06 and PBEsol, all on that one structure, with a cutoff of 450 eV, real-space projectors, Gaussian smearing of 0.05 eV, a shifted 2×2 mesh, and the Coulomb kernel cut off across the vacuum. The PAW files are H, O, Ti_sv, Mo_sv and F. Each energy is the difference of two self-consistent total energies, with and without the hole (ΔSCF). The hole is spherical and has no spin, and the rest of the core is frozen. The runs have no spin. The electron leaves the slab. Our own classical correction turns the thin slab, with a hole in every cell, into a thick solid with one hole. It treats the hole as a charge in a layered dielectric (after Komsa and Pasquarello, Phys. Rev. Lett. 110, 095505, 2013), whose permittivity is the slab's own answer to a field in r²SCAN. With a hole the bands' fillings are held, with few or no empty bands, so VASP's warnings of too few bands and of their order are expected. The energy is minimised until a step gains under 3 meV, or for at most 16 steps (twice, if those still gain over 30), in PBEsol from the ground state's orbitals, and then in each other functional from the last one's. That aims at the state which grows out of the ground state, though where the hole pulls an empty level down, electrons can drift into it. HSE06 took one point of that mesh, plus r²SCAN's change from there to the whole mesh. Charges are Bader's, from critic2, and count the hole's own. They're only a rough guide to a shift, since a hole makes its atom's basin swell, and the border between two atoms of one element moves easily. So a species' gain of Bader electrons overstates what the hole draws from the slab, most of all where its atom is bonded to the surface. A bond here is a distance within about 0.4 Å of the sum of two covalent radii.", "scale": "", "known_errors": "Our lab check was on OH, water and small molecules on oxides, half of them on TiO₂. r²SCAN missed 14 measured shifts between two lines of one element in one sample by 0.30 eV on average, or 11% of their mean size (HSE06 by 0.31 eV and PBEsol by 0.29 eV), and by 1.1 at most, and had the right sign in 14 of the 14 of 0.2 eV or more. It missed 4 distances between lines of unlike elements by 0.34 eV on average, or 0.16% (HSE06 by 0.26 eV and PBEsol by 0.53 eV), and by 0.5 at most. That met our own marks. It had no case like this one, with such a species on this sort of substrate, so these values' errors may be larger. A transition metal's own line in a compound is less sure: r²SCAN missed 6 measured shifts of Ti, Cr, Fe and Co between gases by 0.45 eV on average, or 18% (HSE06 by 0.30 eV). The scale of Mo and Ti is set in a metallic crystal, and carries over to other materials less well. On such scales r²SCAN's binding energies of gases were off from measurements by -0.1 to +0.1 eV for Sn, -1.2 to -0.3 eV for Ti, -1.1 to -0.3 eV for Cr, +0.3 to +0.4 eV for Fe and +0.2 to +0.9 eV for Co (at most 0.3%), and no other element was tested. A distance between such a line and another element's has that error too, and shifts between like compounds should be surer. On the molecules by which we chose the PAW files, r²SCAN's shifts differed on average from those of all-electron PySCF, whose whole core relaxes, by 0.17 eV for Mo (3%; 4 molecules; 0.04 eV in the final-state part alone), 0.03 eV for F (3%; 8 molecules; 0.01 eV in the final-state part alone), 0.09 eV for Ti (3%; 3 molecules; 0.10 eV in the final-state part alone) and 0.03 eV for O (2%; 8 molecules; 0.05 eV in the final-state part alone). In tests on a few insulators and semiconductors, a line moved by 0.03 eV on average and 0.16 at most with the holes twice as far apart, at the same coverage (21 holes, in PBEsol); by 0.03 eV on average and 0.10 at most with a thicker slab (9 holes, in PBEsol); by 0.01 eV on average and 0.08 at most with a finer k-mesh (15 holes, in PBEsol); by 0.03 eV on average and 0.13 at most with a cutoff of 600 eV and exact projectors (9 holes, in r²SCAN). Between our thin slabs of one compound, the distance of the substrate's own lines from each other varies by up to about 0.4 eV (0.7 in SrTiO₃). No shift of a surface species from a free molecule was checked against measurements, and such a one also has the error of the face's vacuum level. The lines are for this coverage, and include the field of the species in the other cells. In three PBEsol tests outside metals, a quarter of the coverage moved a line by 0.14 to 0.37 eV, or 14 to 27% of the species' change to the vacuum level. A line also depends on its structure: bonds 0.02 Å shorter moved one molecule's Hf 4f by 0.22 eV.", "substrate": {"about": "Its own lines are of a hole on one atom near the clean slab's middle, which is only 5 Å under its outermost atoms, moved by their initial-state shifts to the mean of that element's atoms there.", "binding_energy_eV": {"Ti 2p3/2": {"r²SCAN": 463.5, "HSE06": 463.84, "PBEsol": 463.03}, "O 1s": {"r²SCAN": 535.65, "HSE06": 535.76, "PBEsol": 535.69}}, "standard_deviation_of_those_atoms'_levels_in_r²SCAN_eV": {"Ti": 0.06, "O": 0.12}, "electronic_permittivity_in_the_slab's_middle_in_r²SCAN": 5.7, "change_of_the_vacuum_level_from_the_clean_face's_in_r²SCAN_eV": 0.33}, "lines": [{"line": "Mo 3d5/2", "atom": "Mo1", "which_is": "Mo in MoF6, bonded to 6 F, and to O of the surface", "atoms_like_it_with_itself": 1, "bond_lengths_ang": {"F": [1.83, 1.83, 1.84, 1.89, 2.06, 2.06], "surface O": [1.87]}, "height_over_the_clean_face's_outermost_heavy_atom_ang": 1.0, "doubt": "Its energy was slow to settle, probably as electrons drifted into a level that the hole pulls down. So every functional's value may include some or all of that transfer, and a measured line may be split, or lie higher. The functionals differ by over 1 eV, which is far more than usual.", "binding_energy_eV": {"r²SCAN": 240.34, "HSE06": 241.6, "PBEsol": 239.66}, "shifts": [{"from": "free MoF6's Mo bonded to 6 F", "eV": {"r²SCAN": -3.33, "HSE06": -3.23, "PBEsol": -3.25}, "initial-state_part_in_r²SCAN_eV": -0.82, "final-state_part_in_r²SCAN_eV": -2.51}], "in_r²SCAN": {"bader_charge_without_and_with_the_hole_e": [3.1, 2.76], "species'_gain_of_bader_electrons_with_the_hole": 0.69, "correction_for_the_hole's_images_already_included_eV": 2.47}}, {"line": "F 1s", "atom": "F2", "which_is": "F in MoF6, bonded to Mo, and to Ti of the surface", "atoms_like_it_with_itself": 1, "bond_lengths_ang": {"Mo": [2.06], "surface Ti": [2.07]}, "height_over_the_clean_face's_outermost_heavy_atom_ang": 0.4, "binding_energy_eV": {"r²SCAN": 690.59, "HSE06": 690.69, "PBEsol": 690.5}, "shifts": [{"from": "free MoF6's F bonded to Mo", "eV": {"r²SCAN": -2.56, "HSE06": -2.52, "PBEsol": -2.6}, "initial-state_part_in_r²SCAN_eV": -1.25, "final-state_part_in_r²SCAN_eV": -1.31}], "in_r²SCAN": {"bader_charge_without_and_with_the_hole_e": [-0.68, -0.01], "species'_gain_of_bader_electrons_with_the_hole": 0.21, "correction_for_the_hole's_images_already_included_eV": 2.57}}, {"line": "F 1s", "atom": "F3", "which_is": "F in MoF6, bonded to Mo, and to Ti of the surface", "atoms_like_it_with_itself": 1, "bond_lengths_ang": {"Mo": [2.06], "surface Ti": [2.03]}, "height_over_the_clean_face's_outermost_heavy_atom_ang": 0.4, "binding_energy_eV": {"r²SCAN": 690.92, "HSE06": 691.05, "PBEsol": 690.8}, "shifts": [{"from": "free MoF6's F bonded to Mo", "eV": {"r²SCAN": -2.23, "HSE06": -2.16, "PBEsol": -2.29}, "initial-state_part_in_r²SCAN_eV": -0.85, "final-state_part_in_r²SCAN_eV": -1.38}], "in_r²SCAN": {"bader_charge_without_and_with_the_hole_e": [-0.67, 0.0], "species'_gain_of_bader_electrons_with_the_hole": 0.22, "correction_for_the_hole's_images_already_included_eV": 2.57}}, {"line": "F 1s", "atom": "F4", "which_is": "F in MoF6, bonded to Mo", "atoms_like_it_with_itself": 2, "bond_lengths_ang": {"Mo": [1.84]}, "height_over_the_clean_face's_outermost_heavy_atom_ang": 2.5, "doubt": "Its energy was slow to settle, probably as electrons drifted into a level that the hole pulls down. So every functional's value may include some or all of that transfer, and a measured line may be split, or lie higher. ", "binding_energy_eV": {"r²SCAN": 690.47, "HSE06": 690.61, "PBEsol": 690.4}, "shifts": [{"from": "free MoF6's F bonded to Mo", "eV": {"r²SCAN": -2.67, "HSE06": -2.6, "PBEsol": -2.69}, "initial-state_part_in_r²SCAN_eV": -1.16, "final-state_part_in_r²SCAN_eV": -1.51}], "in_r²SCAN": {"bader_charge_without_and_with_the_hole_e": [-0.53, 0.06], "species'_gain_of_bader_electrons_with_the_hole": 0.36, "range_of_the_like_atoms'_initial-state_shifts_from_this_one_eV": [0.0, 0.11], "correction_for_the_hole's_images_already_included_eV": 2.82}}, {"line": "F 1s", "atom": "F5", "which_is": "F in MoF6, bonded to Mo", "atoms_like_it_with_itself": 2, "bond_lengths_ang": {"Mo": [1.83]}, "height_over_the_clean_face's_outermost_heavy_atom_ang": 2.1, "binding_energy_eV": {"r²SCAN": 691.03, "HSE06": 691.18, "PBEsol": 690.93}, "shifts": [{"from": "free MoF6's F bonded to Mo", "eV": {"r²SCAN": -2.11, "HSE06": -2.03, "PBEsol": -2.16}, "initial-state_part_in_r²SCAN_eV": -0.58, "final-state_part_in_r²SCAN_eV": -1.53}], "in_r²SCAN": {"bader_charge_without_and_with_the_hole_e": [-0.52, 0.07], "species'_gain_of_bader_electrons_with_the_hole": 0.33, "correction_for_the_hole's_images_already_included_eV": 2.78}}, {"line": "Ti 2p3/2", "atom": "Ti6", "which_is": "surface Ti bonded to 5 O, and to F of the species", "atoms_like_it_with_itself": 1, "bond_lengths_ang": {"O": [1.75, 1.91, 1.91, 1.97, 2.14], "species F": [2.03]}, "height_over_the_clean_face's_outermost_heavy_atom_ang": -1.7, "binding_energy_eV": {"r²SCAN": 463.54, "HSE06": 463.85, "PBEsol": 463.07}, "shifts": [{"from": "the substrate's own line", "eV": {"r²SCAN": 0.04, "HSE06": 0.01, "PBEsol": 0.04}, "initial-state_part_in_r²SCAN_eV": -0.16, "final-state_part_in_r²SCAN_eV": 0.2}], "in_r²SCAN": {"bader_charge_without_and_with_the_hole_e": [2.32, 2.13], "correction_for_the_hole's_images_already_included_eV": 2.31}}, {"line": "Ti 2p3/2", "atom": "Ti7", "which_is": "surface Ti bonded to 5 O, and to F of the species", "atoms_like_it_with_itself": 1, "bond_lengths_ang": {"O": [1.89, 1.89, 1.91, 1.92, 2.03], "species F": [2.07]}, "height_over_the_clean_face's_outermost_heavy_atom_ang": -1.7, "binding_energy_eV": {"r²SCAN": 463.81, "HSE06": 464.17, "PBEsol": 463.31}, "shifts": [{"from": "the substrate's own line", "eV": {"r²SCAN": 0.31, "HSE06": 0.33, "PBEsol": 0.28}, "initial-state_part_in_r²SCAN_eV": 0.19, "final-state_part_in_r²SCAN_eV": 0.12}], "in_r²SCAN": {"bader_charge_without_and_with_the_hole_e": [2.34, 2.13], "correction_for_the_hole's_images_already_included_eV": 2.32}}, {"line": "O 1s", "atom": "O8", "which_is": "surface O bonded to 2 Ti, and to Mo of the species", "atoms_like_it_with_itself": 1, "bond_lengths_ang": {"Ti": [2.03, 2.14], "species Mo": [1.87]}, "height_over_the_clean_face's_outermost_heavy_atom_ang": -0.9, "binding_energy_eV": {"r²SCAN": 536.98, "HSE06": 537.18, "PBEsol": 536.96}, "shifts": [{"from": "the substrate's own line", "eV": {"r²SCAN": 1.33, "HSE06": 1.42, "PBEsol": 1.27}, "initial-state_part_in_r²SCAN_eV": 1.01, "final-state_part_in_r²SCAN_eV": 0.32}], "in_r²SCAN": {"bader_charge_without_and_with_the_hole_e": [-1.05, -0.71], "correction_for_the_hole's_images_already_included_eV": 2.55}}, {"line": "Ti 2p3/2", "atom": "Ti9", "which_is": "surface Ti bonded to 6 O", "atoms_like_it_with_itself": 1, "bond_lengths_ang": {"O": [1.82, 1.83, 1.95, 1.99, 2.09, 2.12]}, "height_over_the_clean_face's_outermost_heavy_atom_ang": -1.5, "binding_energy_eV": {"r²SCAN": 463.47, "HSE06": 463.75, "PBEsol": 463.02}, "shifts": [{"from": "the substrate's own line", "eV": {"r²SCAN": -0.03, "HSE06": -0.09, "PBEsol": -0.01}, "initial-state_part_in_r²SCAN_eV": -0.32, "final-state_part_in_r²SCAN_eV": 0.29}], "in_r²SCAN": {"bader_charge_without_and_with_the_hole_e": [2.35, 2.15], "correction_for_the_hole's_images_already_included_eV": 2.34}}, {"line": "O 1s", "atom": "O10", "which_is": "surface O bonded to H and 2 Ti", "atoms_like_it_with_itself": 1, "bond_lengths_ang": {"H": [0.98], "Ti": [1.89, 2.12]}, "height_over_the_clean_face's_outermost_heavy_atom_ang": -1.2, "binding_energy_eV": {"r²SCAN": 537.18, "HSE06": 537.29, "PBEsol": 537.1}, "shifts": [{"from": "the substrate's own line", "eV": {"r²SCAN": 1.53, "HSE06": 1.53, "PBEsol": 1.41}, "initial-state_part_in_r²SCAN_eV": 0.41, "final-state_part_in_r²SCAN_eV": 1.12}], "in_r²SCAN": {"bader_charge_without_and_with_the_hole_e": [-1.25, -0.83], "correction_for_the_hole's_images_already_included_eV": 2.38}}], "agreement_of_the_functionals": {"shifts_whose_sign_they_agree_on": 8, "shifts_whose_sign_they_disagree_on": 0, "other_shifts_within_0.1_eV_of_zero_in_one_or_more": 2, "their_mean_span": "0.10 eV, or 6% of the shifts' mean size"}, "clean_face's_top_atoms'_binding_energies_in_r²SCAN_eV": ["O bonded to H and Ti, 0.1 Å deep: 536.17", "O bonded to H and Ti, 0.1 Å deep: 536.97", "Ti bonded to 5 O, 1.7 Å deep: 463.21", "O bonded to 2 Ti, 0.9 Å deep: 535.73", "O bonded to 3 Ti, 1.9 Å deep: 535.79", "O bonded to 3 Ti, 3.5 Å deep: 535.63"], "structure": {"about": "In Å, with z along the outward normal. The atoms with lines are numbered, and the rest of the species and the slab's nearest atoms follow.", "cell_ang": [[11.325, 0.0, 0.0], [0.0, 11.325, 0.0], [0.0, 0.0, 24.0]], "atoms": ["Mo1 0.00 0.00 0.00", "F2 -0.58 1.87 -0.65", "F3 -0.26 -1.94 -0.65", "F4 -0.23 0.99 1.53", "F5 0.97 -1.10 1.10", "Ti6 -0.09 -1.96 -2.67", "Ti7 -0.09 1.88 -2.67", "O8 0.06 0.01 -1.87", "Ti9 -0.07 -5.52 -2.49", "O10 -0.10 3.71 -2.21", "F -1.81 -0.23 0.16", "F 1.65 0.91 -0.11", "H -0.25 3.75 -1.25", "O -0.11 -3.70 -2.49", "O -0.10 -5.65 -0.67", "O -0.08 1.98 -4.56", "O 1.77 -1.76 -3.04", "O -1.94 -1.67 -3.05", "O -1.95 1.59 -3.05", "O 1.79 1.72 -3.00", "O 1.82 -5.60 -2.97", "H 3.08 2.22 -0.35", "O -0.09 -1.81 -4.63", "O -2.00 -5.63 -2.95", "O -0.09 -5.73 -4.57", "H -0.16 -4.89 -0.07", "O 3.66 2.54 -1.05", "O -3.93 -0.20 -1.90", "O 3.71 -0.19 -1.96", "Ti -1.95 -1.84 -5.02", "Ti 1.77 -1.85 -5.02", "Ti -2.03 1.91 -4.98", "Ti 1.84 1.92 -4.98", "Ti 1.79 -5.67 -4.93", "Ti -1.95 -5.67 -4.93", "Ti 3.71 1.48 -2.54"]}, "run_times": ["the ground state of a slab in VASP, in PBEsol and then r²SCAN, with its answer to a field (133 atoms): 2,020 s on 16 vCPUs (AMD EPYC).", "the ground state of a slab in VASP, in PBEsol and then r²SCAN and then HSE06 (133 atoms): 3,884 s on 16 vCPUs (AMD EPYC).", "a core hole of a slab in VASP, in PBEsol and then r²SCAN, 10 runs (133 atoms): 813 to 2,067 s each on 16 vCPUs (AMD EPYC, Intel Xeon).", "a core hole of a slab in VASP, in PBEsol and then r²SCAN and then HSE06, 10 runs (133 atoms): 1,972 to 4,256 s each on 16 vCPUs (AMD EPYC).", "a core hole of a slab in VASP, in r²SCAN (133 atoms): 755 s on 16 vCPUs (Intel Xeon).", "a core hole of a slab in VASP, in r²SCAN and then HSE06 (133 atoms): 4,105 s on 16 vCPUs (AMD EPYC)."]}